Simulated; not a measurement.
{"title": "Selective deposition: a molecule's loss from a full layer of benzotriazole on bare Cu(111), by H₂O [water]", "notation": "A star marks what is bound to the surface. Where an atom or a bond is called the face's, it may be the layer's.", "scope": "Only a few sorts of loss were searched, and “the by-product” is whatever leaves the layer. The co-reactant has to react within the layer. Any that splits elsewhere on the metal and diffuses in is left out. What leaves may be another tautomer than the inhibitor's.", "series": [{"series": "Selective deposition: a molecule's loss from a layer of benzotriazole on each surface, by H₂O [water]", "what_changes": "the surface"}, {"series": "Selective deposition: a molecule's loss from a layer of each inhibitor on bare Cu(111), by H₂O [water]", "what_changes": "the inhibitor"}, {"series": "Selective deposition: a molecule's loss from a layer of benzotriazole on bare Cu(111), by each co-reactant", "what_changes": "the co-reactant"}], "method": {"slab": "The slab was cut from the bulk crystal, with 4 atomic layers. The lowest 2 are held at the bulk's places. Its pattern was then repeated in a wider cell. It carries a layer of C₆H₄N₃ from benzotriazole, held by N–Cu bonds (benzotriazole → C₆H₄N₃* + ½ H₂), with 7 in the cell, or 4.7 per nm². Learned potentials proposed that packing, and it's full by our own criterion. For each sort of loss up to three molecules were tried, from the half that the potential finds better held (or the nearest pairs, for a disulfide), and the easiest is given. A weaker one may go sooner, and the last ones later. For this record DFT relaxed all but the 54 held atoms of the slab's 199 (Cu₁₀₈C₄₂H₂₈N₂₁), in a periodic cell of 13.08 by 13.08 Å at 120° (1.48 nm²) that is 30 Å high.", "dft": "Plane-wave PAW DFT, with a cutoff of 540 eV (around which the plane waves fade out), a 2×2 mesh of k-points shifted from Γ by 0.5 and 0.5 of a step, Gaussian smearing of 0.2 eV and a dipole correction. Each gas is one molecule in a box, at the same cutoff. Structures were converged on r²SCAN+rVV10's own forces, to 0.03 eV/Å unless a doubt says otherwise, by our optimiser, in which a learned potential only chooses the next point. Each energy is then a single point with a search for lower electronic states, magnetic ones included. The values in optB88-vdW, rev-vdW-DF2 and RPBE are such single points on r²SCAN+rVV10's structures, and not those methods' own minima or saddles. RPBE has no dispersion term, so can put a state that dispersion binds, as it does a large adsorbed molecule, far too high.", "search_for_poses": "The bound state is the lowest unreacted one that the searches for reactions met, so only places near the reacting sites were tried.", "search_for_reactions": "The sorts of reaction were chosen by rule, from the molecule's groups and the face's sites. Each was searched with the potential PET-MAD (PET-MAD-S 1.6, learned from r²SCAN without spin), with D3(BJ) added, from many docked starts at a few sites of each kind, by climbing from half-made bonds and by driving them. DFT followed the likeliest paths of the likeliest sorts, going by their tops and by how firmly their products are held. A product is its own path's, and a lower one may lie at another site. A saddle has a negative curvature in DFT, and was followed down on both sides. No barrier was searched for between the gas, the bound state and a path's own start. A lower path, or another reaction altogether, may exist.", "warnings": "The optimiser's points go through the program's interface for dynamics, which can warn of a trajectory's energy whenever the search jumps to an unrelated structure. A real change of electronic state at a given structure shows against its single point, and is then listed as a doubt.", "states": "All of these are r²SCAN+rVV10's, unless a key names another method. An atom's number is its place in the cell, and a bonded neighbour is any atom within about 1.3 times the sum of the covalent radii, which at a saddle can be a mere contact. Energies count from the surface before the step, with any arriving gas far away. An imaginary wavenumber is from DFT's curvature along a direction that the optimiser's model gave, so its size is a lower limit. Where a molecule has no bound empty level, its LUMO is a state of its box. A d band's centre is taken from 10 eV below the Fermi level to 5 eV above. The dipole is the whole cell's, and is positive where its positive end is on top. Lists of vibrations hold the other atoms still, and so can give a smaller imaginary one. Positions are those of the molecule and the atoms that hold it, with the vacuum along +z."}, "known_errors": ["This method's transition states missed our check against measurements: r²SCAN+rVV10 put 18 of 19, mostly of small molecules on silicon and metals, lower against the gas than experiments do, and was off by 0.38 eV on average (76% of their mean size, or 3.7 decades in a rate at 250 °C), and rev-vdW-DF2 by 0.30 eV (59%). A second check judged r²SCAN+rVV10's mean errors by pass marks that we fixed beforehand. Its measurements are mostly of small molecules, and its desorptions mostly of weakly bound ones, near 200 K. The 55 free-energy barriers to desorption from metals were 22% off, mostly too high, which passes, but is no better than guessing one value for all (rev-vdW-DF2 was 30% off, mostly too low, and misses). Without Au and Ag r²SCAN+rVV10's error is 32%, which would miss. The 31 on bare oxides and graphite were 18% off, which passes (rev-vdW-DF2 was 29% off, and misses). The 20 prefactors of desorption were 1.5 decades off, mostly too high, which only just passes, but is no better than guessing one value for all. The 16 free-energy barriers to a first reaction on metals were 26% off, mostly too low, which misses (rev-vdW-DF2 was 26% off, mostly too low, and misses). The 14 free-energy barriers to a layer's decomposition on metals were 51% off, mostly too high, which misses, and is no better than guessing one value for all (rev-vdW-DF2 was 50% off, and misses). The worst was four times too high, in a perfect layer that left its fragments no free site, and 3 more layers gave no value. The 10 chances that a precursor reacts at a collision were 4.2 decades off, too high in 8, which misses, and is no better than guessing one value for all (rev-vdW-DF2 was 4.0 decades off, too high in 8, and misses). About half of those references are our estimates from the dose that saturates a face, whereas the calculation is for its best site. The 12 chances that H₂ or CH₄ reacts at a collision with a metal were 1.6 decades off, too high in 12, which passes (rev-vdW-DF2 was 1.0 decades off, too high in 10, and passes). The 43 full layers' densities were 27% off, which misses. On metals the outcome was right for 42 of 43 molecules that react on heating, and 18 of 27 that leave whole, which misses. Another 5 of its slowest cases hadn't ended. No rate was checked for a precursor of Mo, Ru or Hf, on a native oxide, or for any precursor on a layer.", "Outside the rates, energies are electronic ones, extrapolated to no smearing, with no zero-point, thermal or entropy terms and no spin–orbit coupling. They hold for this slab and coverage, and the slab's size wasn't varied for this case.", "The layer is one small, perfect patch, and its neighbours' rearranging adds noise to every energy. A molecule beside a gap, a step or an earlier loss may go much sooner. One that has made further bonds to the face or to its neighbours, which this layer leaves out, may go much later.", "These are calculated steps on ideal slabs, and no forecast of whether or where a film grows, even where the methods agree. A rule that we built on such steps called 22 of 50 published cases of selective deposition rightly (44%), where always saying “no selectivity” gets 25."], "doubts": ["Some of these results are doubtful; see the notes after them."], "binding": {"value": {"quantity": "adsorption energy, which is negative where it binds. With its sign turned it's the barrier to desorption, if none lies in the way of adsorption", "eV": {"r²SCAN+rVV10": -0.53, "optB88-vdW": -0.37, "rev-vdW-DF2": -0.34, "RPBE": 0.25}, "agreement": "The slab's 3 methods with dispersion agree on the sign, and span 0.19 eV, or 36% of r²SCAN+rVV10's value. RPBE, without dispersion, has the opposite sign to r²SCAN+rVV10."}, "held_by": "2 bonds between its O and the face's Cu and 4 hydrogen bonds between its H and the face's N", "shortest_distances_Å": {"its O to the face's Cu": 2.15, "its H to the face's N": 1.54}, "its_most_stretched_bond": "O–H, by 7%", "states": {"the surface alone": {"bonded_neighbours_Å": {"Cu93": "9 Cu at 2.42 to 2.56", "Cu98": "9 Cu at 2.42 to 2.56"}, "bader_charges_e": {"Cu93": 0.1, "Cu98": 0.03}, "work_function_eV": 3.72, "d_band_centres_from_the_fermi_level_eV": {"Cu93": -2.7, "Cu98": -2.73}, "dipole_e_Å": 1.01}, "the free molecule": {"bonded_neighbours_Å": {"O200": "H201 0.96, H202 0.96"}, "bader_charges_e": {"O200": -1.13}, "homo_lumo_gap_eV": {"r²SCAN+rVV10": 7.22}}, "the bound molecule": {"bonded_neighbours_Å": {"Cu93": "O200 2.15, 9 Cu at 2.47 to 2.57", "Cu98": "O200 2.22, 9 Cu at 2.45 to 2.58", "O200": "H202 0.97, H201 1.03, Cu93 2.15, Cu98 2.22"}, "bader_charges_e": {"Cu93": 0.21, "Cu98": 0.17, "O200": -1.24, "sum over the atoms from the gas": 0.0}, "work_function_eV": 3.58, "dipole_e_Å": 1.11}}, "vibrations": {"method": "r²SCAN+rVV10, harmonic, with imaginary wavenumbers written as negative", "moving_atoms": "H2N2O", "zero_point_energy_less_the_reactants_eV": 0.1, "wavenumbers_per_cm": [3655, 2460, 1672, 1263, 1116, 963, 912, 777, 610, 591, 531, 339, 278, 236, 198]}, "positions_Å": "Cu93 -5.82 2.50 12.11; Cu98 -3.64 1.25 12.12; O200 -4.83 1.83 13.89; H201 -4.54 2.56 14.56; H202 -5.32 1.16 14.40"}, "reactions": [{"sort": "the group's replacement by the co-reactant", "equation": "C₆H₄N₃* + H₂O → benzotriazole + OH*", "reacting_bonds": {"where_the_path's_search_began": "at a Cu atom bonded to nine Cu and one N, for the second molecule that was tried", "bonds_to_form": ["H201–N178"], "bonds_to_break": ["O200–H201"], "pairs_that_the_search_drew_together": ["O200–Cu94"], "bonds_free_to_break_or_stay": ["N179–Cu94", "N180–Cu82", "N180–Cu99"]}, "outcome": "One saddle was found on the path.", "doubts": ["Some of these results are doubtful; see the notes after them."], "values": [{"quantity": "barrier, from the bound molecule to the highest saddle", "eV": {"r²SCAN+rVV10": 0.09, "optB88-vdW": 0.08, "rev-vdW-DF2": 0.07, "RPBE": -0.02}, "agreement": "The slab's 3 methods with dispersion span 0.02 eV, about a value near zero."}, {"quantity": "energy of the highest saddle, from the reactants apart", "eV": {"r²SCAN+rVV10": -0.43, "optB88-vdW": -0.29, "rev-vdW-DF2": -0.27, "RPBE": 0.23}, "agreement": "The slab's 3 methods with dispersion agree on the sign, and span 0.16 eV, or 37% of r²SCAN+rVV10's value. RPBE, without dispersion, has the opposite sign to r²SCAN+rVV10."}, {"quantity": "reaction energy with all the products on the surface, from the reactants apart", "eV": {"r²SCAN+rVV10": -0.49, "optB88-vdW": -0.36, "rev-vdW-DF2": -0.32, "RPBE": 0.16}, "agreement": "The slab's 3 methods with dispersion agree on the sign, and span 0.17 eV, or 35% of r²SCAN+rVV10's value. RPBE, without dispersion, has the opposite sign to r²SCAN+rVV10."}, {"quantity": "reaction energy with the by-product in the gas, from the reactants apart", "eV": {"r²SCAN+rVV10": 0.84, "optB88-vdW": 1.0, "rev-vdW-DF2": 0.78, "RPBE": -1.37}, "agreement": "The slab's 3 methods with dispersion agree on the sign, and span 0.22 eV, or 26% of r²SCAN+rVV10's value. RPBE, without dispersion, has the opposite sign to r²SCAN+rVV10."}, {"quantity": "desorption energy of the by-product, which includes the surface's relaxation afterwards, with no barrier searched for", "eV": {"r²SCAN+rVV10": 1.33, "optB88-vdW": 1.36, "rev-vdW-DF2": 1.1, "RPBE": -1.53}, "agreement": "The slab's 3 methods with dispersion agree on the sign, and span 0.26 eV, or 20% of r²SCAN+rVV10's value. RPBE, without dispersion, has the opposite sign to r²SCAN+rVV10."}], "states": [{"state": "the path's start", "is": "a minimum", "energy_eV": -0.53, "lengths_Å": {"H201–N178": 1.54, "O200–H201": 1.03, "O200–Cu94": 2.89, "N179–Cu94": 1.95, "N180–Cu82": 2.15, "N180–Cu99": 2.43}, "bonded_neighbours_Å": {"Cu82": "N180 2.15, 9 Cu at 2.44 to 2.58", "Cu94": "N179 1.95, 9 Cu at 2.45 to 2.58", "Cu99": "9 Cu at 2.44 to 2.55", "N178": "N179 1.31, C177 1.36", "N179": "N178 1.31, N180 1.35, Cu94 1.95", "N180": "N179 1.35, C181 1.37, Cu82 2.15", "O200": "H202 0.97, H201 1.03, Cu93 2.15, Cu98 2.22", "H201": "O200 1.03"}, "bader_charges_e": {"Cu82": 0.18, "Cu94": 0.18, "Cu99": 0.14, "N178": -0.7, "N179": -0.24, "N180": -0.76, "O200": -1.24, "H201": 0.64, "sum over the atoms from the gas": 0.0}, "work_function_eV": 3.58, "dipole_e_Å": 1.11, "other_bonds_since_the_reactants": "Cu93–O200 and Cu98–O200 formed, and Cu97–N115 parted"}, {"state": "the saddle", "is": "a saddle", "energy_eV": -0.43, "lengths_Å": {"H201–N178": 1.2, "O200–H201": 1.28, "O200–Cu94": 2.84, "N179–Cu94": 1.95, "N180–Cu82": 2.24, "N180–Cu99": 2.61}, "angles_deg": {"O200–H201–N178": 155}, "imaginary_wavenumber_per_cm": 738, "bonded_neighbours_Å": {"Cu82": "N180 2.24, 9 Cu at 2.43 to 2.56", "Cu94": "N179 1.95, 9 Cu at 2.44 to 2.58", "Cu99": "9 Cu at 2.42 to 2.54", "N178": "H201 1.20, N179 1.32, C177 1.36", "N179": "N178 1.32, N180 1.32, Cu94 1.95", "N180": "N179 1.32, C181 1.37, Cu82 2.24", "O200": "H202 0.97, Cu93 2.08, Cu98 2.11", "H201": "N178 1.20"}, "bader_charges_e": {"Cu82": 0.16, "Cu94": 0.19, "Cu99": 0.1, "N178": -0.77, "N179": -0.22, "N180": -0.7, "O200": -1.21, "H201": 0.6}, "work_function_eV": 3.51, "dipole_e_Å": 1.17, "other_bonds_since_the_reactants": "Cu93–O200 and Cu98–O200 formed, and Cu97–N115 parted"}, {"state": "the path's end", "is": "a minimum", "energy_eV": -0.49, "lengths_Å": {"H201–N178": 1.04, "O200–H201": 1.74, "O200–Cu94": 2.76, "N179–Cu94": 1.98, "N180–Cu82": 2.31, "N180–Cu99": 2.69}, "bonded_neighbours_Å": {"Cu82": "N180 2.31, 9 Cu at 2.43 to 2.55", "Cu94": "N179 1.98, 9 Cu at 2.46 to 2.58", "Cu99": "9 Cu at 2.42 to 2.53", "N178": "H201 1.04, N179 1.32, C177 1.36", "N179": "N180 1.31, N178 1.32, Cu94 1.98", "N180": "N179 1.31, C181 1.37, Cu82 2.31", "O200": "H202 0.97, Cu93 2.01, Cu98 2.02", "H201": "N178 1.04"}, "bader_charges_e": {"Cu82": 0.14, "Cu94": 0.2, "Cu99": 0.08, "N178": -0.81, "N179": -0.18, "N180": -0.66, "O200": -1.2, "H201": 0.55}, "work_function_eV": 3.43, "dipole_e_Å": 1.23, "other_bonds_since_the_reactants": "Cu93–O200 and Cu98–O200 formed, and Cu97–N115 parted"}, {"state": "the surface after the step", "is": "a minimum", "lengths_Å": {"O200–Cu94": 2.0}, "bonded_neighbours_Å": {"Cu82": "9 Cu at 2.43 to 2.53", "Cu94": "O200 2.00, 9 Cu at 2.43 to 2.60", "Cu99": "N154 2.05, 9 Cu at 2.43 to 2.65", "O200": "H202 0.97, Cu94 2.00, Cu93 2.01, Cu98 2.01"}, "bader_charges_e": {"Cu82": -0.02, "Cu94": 0.2, "Cu99": 0.18, "O200": -1.21}, "work_function_eV": 3.75, "dipole_e_Å": 0.97, "other_bonds_since_the_reactants": "Cu93–O200, Cu98–O200 and Cu99–N154 formed, and Cu86–N192 parted"}, {"state": "the leaving gas", "is": "a molecule of C₆H₅N₃", "lengths_Å": {"H201–N178": 1.01}, "bonded_neighbours_Å": {"N178": "H201 1.01, C177 1.36, N179 1.36", "N179": "N180 1.29, N178 1.36", "N180": "N179 1.29, C181 1.38", "H201": "N178 1.01"}, "bader_charges_e": {"N178": -0.84, "N179": -0.05, "N180": -0.53, "H201": 0.45}, "homo_lumo_gap_eV": {"r²SCAN+rVV10": 4.18}}], "vibrations_at_its_top": {"method": "r²SCAN+rVV10, harmonic, with imaginary wavenumbers written as negative", "moving_atoms": "C6H6N3O", "zero_point_energy_less_the_reactants_eV": 0.01, "wavenumbers_per_cm": [3696, 3205, 3183, 3171, 3154, 1841, 1641, 1603, 1519, 1471, 1426, 1368, 1326, 1277, 1263, 1218, 1175, 1169, 1152, 1082, 1024, 998, 965, 941, 871, 853, 813, 779, 763, 678, 660, 596, 589, 583, 497, 463, 416, 359, 286, 261, 235, 163, 146, 129, 104, 93, 67, -753]}, "positions_Å": {"the saddle": "Cu82 -1.44 5.09 12.21; Cu93 -5.81 2.52 12.14; Cu94 -3.64 3.79 12.08; Cu98 -3.64 1.27 12.16; Cu99 -3.65 6.31 12.07; C174 -2.05 6.28 17.69; C175 -2.87 5.28 18.25; C176 -3.53 4.36 17.47; C177 -3.35 4.47 16.09; N178 -3.81 3.74 15.04; N179 -3.29 4.24 13.94; N180 -2.50 5.27 14.18; C181 -2.52 5.47 15.53; C182 -1.85 6.40 16.33; H183 -1.57 6.99 18.36; H184 -2.98 5.23 19.33; H185 -4.16 3.58 17.89; H186 -1.21 7.16 15.90; O200 -4.78 1.88 13.82; H201 -4.39 2.75 14.68; H202 -5.25 1.17 14.29", "the surface after the step": "Cu82 -1.48 5.04 12.08; Cu93 -5.84 2.54 12.11; Cu94 -3.64 3.85 12.19; Cu98 -3.59 1.26 12.12; Cu99 -3.62 6.28 12.22; O200 -4.37 2.51 13.48; H202 -4.47 2.46 14.44"}, "notes_on_the_results": {"doubts": ["By the surface after the step, Cu86–N192 parted too. The energies include that."]}}], "rates": {"about": "Rates are by transition-state theory, from each named method's energies on r²SCAN+rVV10's structures, with a value for each temperature. The spread is the range of the methods' logarithms. rev-vdW-DF2 and optB88-vdW are close kin, so their agreement shows little. Gases are ideal, with their translation, rigid rotation, symmetry number and spin. Calculated vibrations are r²SCAN+rVV10's harmonic ones, of the whole molecule and of the surface's light atoms that it engages. A small imaginary one counts as real, and any under 50 cm⁻¹ is raised to that. Every site is taken to cover 0.2 nm², to match the calculated one, to ignore its neighbours and to trap each molecule that strikes it while it's empty. Desorption follows from that by detailed balance. “At once” marks a constant over kT/h, about 10¹³ s⁻¹, where this theory fails and no spread is given. A reaction's rate is how fast an unreacted site is converted for good, if that were its only reaction. A layer's group that leaves as a molecule counts as lost only once it's in the gas. The rate includes the wait for a molecule, so it can't exceed the collisions, and methods that all reach that limit may still differ on the barrier. Tunnelling, other conformers and a weakly bound molecule's free gliding are left out, so the spread isn't the whole error. These are single steps on an ideal face, and not rates of growth.", "celsius": [150, 250, 350, 450], "gas_pressure_Pa": 10, "log10_collisions_with_a_site_per_second": [4.8, 4.7, 4.7, 4.7], "the_whole_molecule": {"vibrations": "calculated", "entropy_of_adsorption_J_per_mol_K_at_250_C_and_1_bar": -163, "desorption": {"log10_prefactor_per_second_at_250_C": 17.0, "arrhenius_activation_energy_eV_at_250_C": {"r²SCAN+rVV10": 0.45}, "log10_rate_constant_per_second": {"r²SCAN+rVV10": [11.6, 12.7, "at once", "at once"], "rev-vdW-DF2": ["at once", "at once", "at once", "at once"], "optB88-vdW": ["at once", "at once", "at once", "at once"]}}, "log10_share_of_sites_taken_if_it_did_not_react": {"r²SCAN+rVV10": [-6.8, -7.9, -8.7, -9.2], "rev-vdW-DF2": [-9.1, -9.7, -10.2, -10.5], "optB88-vdW": [-8.7, -9.5, -10.0, -10.3], "spread": [2.3, 1.8, 1.5, 1.3]}}, "reactions": [{"equation": "C₆H₄N₃* + H₂O → benzotriazole + OH*", "vibrations": "calculated", "over_its_transition_state_from_the_bound_molecule": {"log10_prefactor_per_second_at_250_C": 13.2, "arrhenius_activation_energy_eV_at_250_C": {"r²SCAN+rVV10": 0.03, "optB88-vdW": 0.02}, "log10_rate_constant_per_second": {"r²SCAN+rVV10": [12.8, 12.9, 12.9, 13.0], "rev-vdW-DF2": ["at once", "at once", "at once", 13.2], "optB88-vdW": ["at once", 13.0, 13.1, 13.1], "spread": [null, null, null, 0.2]}}, "log10_reverse_rate_constant_per_second": {"r²SCAN+rVV10": ["at once", "at once", "at once", 13.1], "rev-vdW-DF2": ["at once", "at once", "at once", "at once"], "optB88-vdW": ["at once", "at once", 13.0, 13.0]}, "desorption_of_its_by_product": {"log10_prefactor_per_second_at_250_C": 18.8, "arrhenius_activation_energy_eV_at_250_C": {"r²SCAN+rVV10": 1.22, "rev-vdW-DF2": 0.99, "optB88-vdW": 1.25}, "log10_rate_constant_per_second": {"r²SCAN+rVV10": [4.3, 7.1, 8.9, 10.3], "rev-vdW-DF2": [7.0, 9.3, 10.8, 11.9], "optB88-vdW": [3.9, 6.8, 8.7, 10.0], "spread": [3.1, 2.5, 2.1, 1.9]}}, "log10_chance_that_a_colliding_molecule_reacts_before_it_leaves": {"r²SCAN+rVV10": [-7.8, -5.9, -4.7, -3.7], "rev-vdW-DF2": [-7.1, -5.4, -4.2, -3.4], "optB88-vdW": [-9.7, -7.5, -6.0, -4.9], "spread": [2.6, 2.1, 1.8, 1.5]}, "log10_rate_per_site_per_second": {"r²SCAN+rVV10": [-3.0, -1.2, 0.0, 0.9], "rev-vdW-DF2": [-2.4, -0.6, 0.5, 1.3], "optB88-vdW": [-5.0, -2.7, -1.3, -0.2], "spread": [2.6, 2.1, 1.8, 1.5]}}]}, "notes_on_the_results": {"doubts": ["The face has rearranged under the bound molecule, in that 1 of its Cu–N bonds parted. The binding includes that, and no barrier to it was searched for."]}, "run_times": ["r²SCAN+rVV10 relaxation, with the learned potential PET-MAD choosing the steps, 5 runs (188 to 202 atoms): 367 to 970 s each on 16 vCPUs (AMD EPYC).", "r²SCAN+rVV10 single point, with a search for lower electronic states, 8 runs (188 to 202 atoms): 1,307 to 2,240 s each on 16 vCPUs (AMD EPYC, Intel Xeon).", "r²SCAN+rVV10 relaxation of a molecule in the DFT code, with the learned potential PET-MAD choosing the steps, 2 runs (3 to 14 atoms): 14 to 52 s each on 8 vCPUs (AMD EPYC, Intel Xeon).", "r²SCAN+rVV10 single point of a molecule in the DFT code, with a search for lower electronic states, 2 runs (3 to 14 atoms): 15 to 127 s each on 8 vCPUs (AMD EPYC, Intel Xeon).", "search for the step's paths with the learned potential PET-MAD and D3(BJ) (202 atoms): 5,902 s on 32 vCPUs (Intel Xeon).", "r²SCAN+rVV10 search for saddles and their ends in the DFT code, with the learned potential PET-MAD choosing the steps (202 atoms): 2,959 s on 16 vCPUs (AMD EPYC).", "anneals by molecular dynamics, and relaxations with a learned potential, and not DFT (188 atoms): 76 s on one shared H100.", "rev-vdW-DF2 single point of a molecule in the DFT code, with a search for lower electronic states, 2 runs (3 to 14 atoms): 9 to 36 s each on 8 vCPUs (AMD EPYC, Intel Xeon).", "optB88-vdW single point of a molecule in the DFT code, with a search for lower electronic states, 2 runs (3 to 14 atoms): 16 to 33 s each on 8 vCPUs (AMD EPYC, Intel Xeon).", "RPBE single point of a molecule in the DFT code, with a search for lower electronic states, 2 runs (3 to 14 atoms): 6 to 21 s each on 8 vCPUs (AMD EPYC, Intel Xeon).", "rev-vdW-DF2 single point, with a search for lower electronic states (199 atoms): 852 s on 16 vCPUs (AMD EPYC).", "optB88-vdW single point, with a search for lower electronic states (199 atoms): 837 s on 16 vCPUs (AMD EPYC).", "RPBE single point, with a search for lower electronic states (199 atoms): 956 s on 16 vCPUs (AMD EPYC).", "rev-vdW-DF2 single points on 4 structures in the DFT code, with a search for lower electronic states (202 atoms): 3,978 s on 16 vCPUs (AMD EPYC).", "optB88-vdW single points on 4 structures in the DFT code, with a search for lower electronic states (202 atoms): 6,779 s on 16 vCPUs (Intel Xeon).", "RPBE single points on 4 structures in the DFT code, with a search for lower electronic states (202 atoms): 3,055 s on 16 vCPUs (AMD EPYC).", "r²SCAN+rVV10 force constants by finite differences in the DFT code, 8 runs (188 to 202 atoms): 1,564 to 12,553 s each on 16 vCPUs (AMD EPYC, Intel Xeon).", "r²SCAN+rVV10 force constants by finite differences in the DFT code, 2 runs (3 to 14 atoms): 57 to 439 s each on 8 vCPUs (AMD EPYC)."]}